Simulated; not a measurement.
{"material": "amorphous La₀.₆Tm₀.₄O₁.₅ on 4H-SiC", "family": "amorphous insulators on GaN and silicon carbide", "design": {"channel": "4H-SiC", "host": "La", "guest": "Tm", "share": 0.4, "nitrogen": 0}, "what": "one cell of amorphous La₀.₆Tm₀.₄O₁.₅", "formula": "La23Tm15O57", "method": "Quenched from the melt with the learned potential PET-MAD, which also gave the vibrations, and relaxed with its cell in r²SCAN (our DFT code). The gap with vibrations is from one snapshot, so its difference from the gap at rest is noisy. A gap is at Γ. It passes over one filled level for every 20 anions, and up to as many empty ones that are spread over fewer than ten atoms. The optical permittivity is from r²SCAN in VASP.", "check_against_measurements": {"summary": "Barriers for holes were compared with 18 photoemission values from three groups, mostly of simple oxides on GaN. A change of insulator within one group's values was 0.63 eV off, against 1.03 eV for predicting no change, but among the metal oxides alone it was hardly better than predicting no change. Barriers for electrons failed the same check (1.6 eV off, no better than no change), and oxynitrides, the interface's own dipole and the other properties are unchecked.", "properties": {"barrier for holes": {"bar": "missed, with an error in a change of 0.63 eV, where 0.5 was allowed and predicting no change gives 1.03", "least_change_taken_as_resolved": "0.65 eV"}}, "failed": {"barrier for electrons": "an error in a change of 1.63 eV, against a bar of 0.50 and 1.60 for predicting no change"}}, "known_limit": "Against 12 measured cases on GaN and SiC, ten of this method's conduction edges were within about 0.8 eV, as often high as low. MgO's was about 3 eV too low, and that of an oxide of Al and Ti 1.5 eV too high. So a change in the barrier for electrons between insulators was no better than predicting none. Where our DFT code holds a lanthanide's 4f shell in the core, it uses pslibrary's PAW files with an added f projector. That projector was set by agreement with VASP, so a repeat in VASP isn't wholly independent.", "caveats": ["The learned potential treated Tm as Lu. DFT has Tm with its 4f shell in the core, so the edges leave out any 4f levels.", "By our own rule, a cell is partly crystallised if its cations' strongest Bragg peak is over half a perfect crystal's. Glassy ones have 0.15 to 0.4 of it, and some lie between.", "The hybrid's gaps of these glasses can miss those of real films by about 2 eV either way. Silica's is 9.9 eV against a measured 8.9 (Afanas'ev and Stesmans, 2000), and MgO's barriers on GaN are 2.3 eV for holes and 0.1 for electrons, against a measured 1.2 and 2.8 (Supardan and colleagues, 2019)."], "quench_ps": 13.8, "partly_crystallised": false, "density_g_cm3": 6.714, "optical_permittivity_zz": 3.897, "gap_ev": {"r2scan": 3.448, "hse06": 4.406, "dielectric_dependent_pbe0": 5.194, "dielectric_dependent_pbe0_with_vibrations": 4.804}, "cations": {"La": {"anions_around": 6.304, "median_bond_angstrom": 2.466}, "Tm": {"anions_around": 5.4, "median_bond_angstrom": 2.203}}, "largest_force_left_ev_angstrom": 0.054, "structure_from_learned_potential": {"lattice_angstrom": [[11.807, 0.0, 0.0], [0.0, 11.807, 0.0], [0.0, 0.0, 11.807]], "sites_fractional": [["La", 0.9682, 0.4568, 0.8269], ["O", 0.6075, 0.5864, 0.5637], ["La", 0.4008, 0.2903, 0.8127], ["La", 0.2933, 0.6215, 0.8349], ["O", 0.6313, 0.1403, 0.2431], ["La", 0.4777, 0.9064, 0.3882], ["La", 0.412, 0.2725, 0.3399], ["O", 0.8185, 0.3374, 0.8909], ["O", 0.4524, 0.264, 0.1439], ["Tm", 0.6495, 0.9792, 0.1559], ["O", 0.684, 0.2317, 0.5245], ["O", 0.3099, 0.4036, 0.9565], ["O", 0.0421, 0.4465, 0.4069], ["La", 0.7603, 0.5289, 0.2231], ["O", 0.5354, 0.8211, 0.8256], ["La", 0.6038, 0.0635, 0.5963], ["O", 0.4781, 0.4247, 0.4448], ["La", 0.7702, 0.2271, 0.3499], ["O", 0.8362, 0.7314, 0.591], ["O", 0.4094, 0.7172, 0.3674], ["O", 0.9079, 0.6268, 0.1214], ["Tm", 0.3993, 0.867, 0.702], ["O", 0.0287, 0.5544, 0.6538], ["Tm", 0.9915, 0.7175, 0.9965], ["La", 0.4398, 0.4651, 0.0863], ["Tm", 0.58, 0.9924, 0.8721], ["O", 0.2603, 0.8928, 0.3181], ["Tm", 0.7884, 0.8322, 0.4247], ["O", 0.7773, 0.9937, 0.5092], ["O", 0.5629, 0.8654, 0.572], ["O", 0.0564, 0.8272, 0.1164], ["Tm", 0.2104, 0.9635, 0.9313], ["O", 0.9239, 0.2049, 0.4812], ["O", 0.0493, 0.0332, 0.9416], ["La", 0.6574, 0.7224, 0.6839], ["O", 0.2769, 0.4202, 0.218], ["O", 0.3141, 0.4539, 0.7294], ["O", 0.4629, 0.0421, 0.744], ["Tm", 0.6253, 0.405, 0.5483], ["Tm", 0.6257, 0.2349, 0.0785], ["O", 0.079, 0.8479, 0.5826], ["O", 0.375, 0.6936, 0.649], ["La", 0.5968, 0.7158, 0.9895], ["O", 0.2841, 0.1331, 0.9535], ["O", 0.847, 0.6625, 0.3563], ["La", 0.0023, 0.7394, 0.7109], ["O", 0.5427, 0.0852, 0.0172], ["O", 0.0193, 0.3203, 0.7047], ["Tm", 0.4354, 0.5964, 0.5014], ["O", 0.2492, 0.2818, 0.4538], ["O", 0.3228, 0.9283, 0.5511], ["O", 0.0156, 0.2158, 0.1811], ["La", 0.2218, 0.7765, 0.4769], ["O", 0.6679, 0.6019, 0.8502], ["O", 0.2546, 0.1509, 0.22], ["O", 0.2662, 0.937, 0.09], ["O", 0.564, 0.3416, 0.7111], ["La", 0.8596, 0.9914, 0.899], ["O", 0.7848, 0.1183, 0.045], ["La", 0.2005, 0.2901, 0.0784], ["O", 0.9497, 0.8866, 0.3493], ["O", 0.4744, 0.9269, 0.1816], ["O", 0.7116, 0.0627, 0.7735], ["O", 0.0459, 0.3149, 0.9508], ["La", 0.3249, 0.7718, 0.179], ["Tm", 0.8943, 0.259, 0.0515], ["O", 0.1495, 0.6814, 0.2916], ["La", 0.8343, 0.2322, 0.6668], ["Tm", 0.3864, 0.0801, 0.1104], ["O", 0.7695, 0.3367, 0.1586], ["La", 0.972, 0.0063, 0.5322], ["O", 0.1295, 0.0729, 0.4336], ["La", 0.1844, 0.4073, 0.6021], ["La", 0.1217, 0.9949, 0.2314], ["O", 0.9012, 0.7998, 0.8702], ["O", 0.2534, 0.2062, 0.6835], ["La", 0.1035, 0.1782, 0.8088], ["O", 0.6895, 0.8934, 0.9978], ["O", 0.7514, 0.4223, 0.4007], ["O", 0.3944, 0.6572, 0.0107], ["O", 0.2551, 0.5602, 0.4865], ["O", 0.5593, 0.3597, 0.9557], ["O", 0.4441, 0.1091, 0.4545], ["Tm", 0.6715, 0.4237, 0.8297], ["O", 0.789, 0.4317, 0.6671], ["O", 0.2577, 0.834, 0.8189], ["O", 0.6011, 0.5788, 0.1344], ["La", 0.0761, 0.2526, 0.3639], ["Tm", 0.2811, 0.1049, 0.5334], ["La", 0.8825, 0.5353, 0.5115], ["O", 0.6676, 0.8754, 0.3039], ["Tm", 0.1859, 0.5177, 0.334], ["O", 0.0912, 0.6223, 0.8835], ["O", 0.9555, 0.0811, 0.7237], ["Tm", 0.9829, 0.7338, 0.2565]]}, "structure_after_r2scan": {"lattice_angstrom": [[11.776, 0.346, 0.125], [0.346, 11.885, 0.169], [0.125, 0.169, 11.75]], "sites_fractional": [["La", 0.9542, 0.4443, 0.8289], ["O", 0.6172, 0.5807, 0.5447], ["La", 0.4045, 0.2997, 0.8223], ["La", 0.295, 0.6084, 0.8419], ["O", 0.6211, 0.1422, 0.2437], ["La", 0.475, 0.9032, 0.3703], ["La", 0.4197, 0.2702, 0.3373], ["O", 0.8137, 0.3045, 0.8857], ["O", 0.4431, 0.27, 0.1392], ["Tm", 0.6445, 0.9843, 0.1438], ["O", 0.6838, 0.2237, 0.5248], ["O", 0.3165, 0.4404, 0.9609], ["O", 0.0505, 0.4503, 0.414], ["La", 0.7677, 0.5188, 0.227], ["O", 0.5309, 0.8243, 0.8212], ["La", 0.6077, 0.0557, 0.5781], ["O", 0.4775, 0.4254, 0.4392], ["La", 0.7787, 0.2071, 0.3455], ["O", 0.8279, 0.733, 0.6015], ["O", 0.4049, 0.7212, 0.3681], ["O", 0.9084, 0.624, 0.1334], ["Tm", 0.3777, 0.8627, 0.716], ["O", 0.0149, 0.5437, 0.6568], ["Tm", 0.9986, 0.6875, 0.998], ["La", 0.4499, 0.4786, 0.0969], ["Tm", 0.5678, 0.995, 0.8591], ["O", 0.2608, 0.9083, 0.2988], ["Tm", 0.7681, 0.8336, 0.4328], ["O", 0.7898, 0.0053, 0.477], ["O", 0.6072, 0.8585, 0.5282], ["O", 0.093, 0.7941, 0.0913], ["Tm", 0.1276, 0.9063, 0.9479], ["O", 0.9303, 0.2059, 0.4917], ["O", 0.0185, 0.0589, 0.9864], ["La", 0.6375, 0.7095, 0.6766], ["O", 0.2891, 0.4377, 0.2236], ["O", 0.3154, 0.4549, 0.7284], ["O", 0.451, 0.0343, 0.7233], ["Tm", 0.6272, 0.3985, 0.5415], ["Tm", 0.6214, 0.2363, 0.0763], ["O", 0.0762, 0.8382, 0.5912], ["O", 0.4172, 0.6921, 0.6639], ["La", 0.6021, 0.7181, 0.9881], ["O", 0.2802, 0.1918, 0.9553], ["O", 0.8526, 0.6709, 0.3629], ["La", 0.9931, 0.7288, 0.7094], ["O", 0.5324, 0.099, 0.0001], ["O", 0.0263, 0.3118, 0.7191], ["Tm", 0.435, 0.5979, 0.5031], ["O", 0.2563, 0.2829, 0.4594], ["O", 0.3279, 0.9202, 0.5497], ["O", 0.9708, 0.1853, 0.2253], ["La", 0.2134, 0.7967, 0.457], ["O", 0.6919, 0.6001, 0.8526], ["O", 0.2371, 0.1688, 0.2107], ["O", 0.249, 0.9587, 0.0614], ["O", 0.566, 0.3507, 0.7135], ["La", 0.8473, 0.9989, 0.8973], ["O", 0.7711, 0.1047, 0.0531], ["La", 0.2073, 0.3284, 0.0794], ["O", 0.9887, 0.8923, 0.3404], ["O", 0.4679, 0.9297, 0.1612], ["O", 0.7046, 0.0571, 0.7598], ["O", 0.04, 0.3172, 0.9702], ["La", 0.3136, 0.7872, 0.1592], ["Tm", 0.8987, 0.2286, 0.0579], ["O", 0.153, 0.6834, 0.2937], ["La", 0.8371, 0.2251, 0.6718], ["Tm", 0.3687, 0.0906, 0.0912], ["O", 0.7669, 0.3281, 0.1525], ["La", 0.9788, 0.0049, 0.5306], ["O", 0.1414, 0.0756, 0.4501], ["La", 0.1826, 0.4036, 0.6116], ["La", 0.1087, 0.0169, 0.2206], ["O", 0.9633, 0.8276, 0.8894], ["O", 0.2567, 0.2141, 0.6954], ["La", 0.1147, 0.1728, 0.8303], ["O", 0.6879, 0.8949, 0.9835], ["O", 0.763, 0.4117, 0.3991], ["O", 0.4034, 0.6646, 0.0104], ["O", 0.2522, 0.5799, 0.5065], ["O", 0.5582, 0.3723, 0.9587], ["O", 0.4473, 0.1016, 0.4505], ["Tm", 0.6746, 0.4203, 0.8293], ["O", 0.7892, 0.4233, 0.6681], ["O", 0.2341, 0.8227, 0.8236], ["O", 0.6117, 0.5814, 0.1356], ["La", 0.0807, 0.2548, 0.3752], ["Tm", 0.2932, 0.1056, 0.5487], ["La", 0.8771, 0.5325, 0.5134], ["O", 0.6709, 0.8756, 0.2869], ["Tm", 0.1986, 0.5234, 0.3526], ["O", 0.0881, 0.5922, 0.8792], ["O", 0.9669, 0.0712, 0.7359], ["Tm", 0.9853, 0.7365, 0.2597]]}, "run_times": ["r²SCAN and HSE06 on the channel's crystal in our DFT code (8 atoms): 8 s on 16 vCPUs (Intel Xeon).", "melt, quench and vibrations of the glass with PET-MAD, 6 runs (95 atoms): 952 to 1,703 s each on 4 vCPUs (AMD EPYC, Intel Xeon).", "r²SCAN relaxation of the glass in our DFT code, 6 runs (95 atoms): 260 to 1,126 s each on 16 vCPUs (Intel Xeon).", "levels of the glass in our DFT code, once with HSE06 and twice with dielectric-dependent PBE0, 6 runs (95 atoms): 362 to 819 s each on 16 vCPUs (Intel Xeon).", "melt and quench of the insulator on the channel with PET-MAD, 10 runs (265 atoms): 527 to 1,507 s each on 16 vCPUs (AMD EPYC, Intel Xeon).", "r²SCAN relaxation of the stack in our DFT code, 10 runs (361 atoms): 283 to 789 s each on 16 vCPUs (Intel Xeon)."]}